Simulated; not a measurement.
{"formula": "Ca4GeP4", "space_group": "P4_2/nmc", "property": "point defect", "of": {"defect": "Ca on Ge's site"}, "method": {"name": "HSE06 supercell at one k-point, with the atoms held where r²SCAN left them after a search in PBEsol, and corrected for its size", "program": "VASP 6.6.1, with our DFT code for the band gap and the permittivities, our DFT code for the step to the valence-band top, and pydefect 0.10.1 for the correction", "known_error": "This sort of defect wasn't checked systematically, but donors' levels deeper than 0.1 eV were 0.3 eV from measured ones on average, and anion vacancies' 0.5 eV. Any check of this hybrid's levels against measurement, here or in the notes, used r²SCAN's step from the supercell's highest filled level to the valence-band top. None was repeated with the hybrid's own step, which is used here. That step is calculated in our DFT code, and is taken to be the same in VASP."}, "notes": ["Charges from +2 to −2 were calculated, in a supercell of 54 atoms whose images lie 10.4 Å apart. There, at one mean-value k-point, away from Γ, VASP relaxed 16 defect structures with PBEsol, and then, with r²SCAN, the best at each charge that the defect held. A relaxation stops, often at its first step in the second functional, once it is predicted to gain under 4 meV more in the first or 8 meV in the second, and that gain is counted. One that runs out of steps may have up to 50 meV left. The size correction (after Kumagai and Oba) uses a static permittivity of 15.6 to 17.4 by axis, from our DFT code's perturbation theory with r²SCAN. That functional gives this crystal a direct gap of only 0.42 eV, so the permittivity is a rough one, from a coarse k-mesh that avoids the points of high symmetry.", "This Ca has no valence electron left to give once the defect's charge is −2, so at 0 and +2 the further holes are on the host's atoms. Only the nearest neighbours are listed, so longer bonds may be left out."], "caution": "Some of these results are doubtful; see the notes after them.", "structure": {"origin_choice": 2, "cell": {"a": 8.295, "c": 6.191}, "sites": [["Ca", "8g", 0.25, 0.0184, 0.5696], ["Ge", "2a", 0.75, 0.25, 0.75], ["P", "8g", 0.25, 0.517, 0.0369]], "relaxed_in": "r²SCAN", "starting_structure": "a calculated one from the Alexandria database"}, "values": {"host_band_gap_eV": 0.81, "stable_charges": [2, 0, -2], "transition_levels": [{"charges": "+2/0", "above_valence_band_eV": 0.34, "below_conduction_band_eV": 0.46}, {"charges": "0/-2", "above_valence_band_eV": 0.52, "below_conduction_band_eV": 0.28}]}, "ground_state": {"method": "r²SCAN", "program": "our DFT code", "energy_above_hull_meV_per_atom": 26, "magnetic_order": "none"}, "notes_on_the_results": {"notes": ["VASP then ran HSE06 on five of the defect's structures and on the perfect cell, with the atoms held. Those are the states that were stable in r²SCAN or might become so, and the hybrid hasn't tested any other charge. The valence-band top is the perfect cell's highest level, moved by HSE06's own step from its k-point to the true top, and the gap of 0.8 eV is HSE06's by our DFT code. The step from the perfect cell's highest filled level to the valence-band top is 0.15 eV, by two HSE06 runs in our DFT code on r²SCAN's structures: the perfect supercell at its one k-point, and the crystal's own cell on a k-mesh. Having only one k-point shifts that level, usually downwards through the exact exchange, and counting the step from it cancels that error.", "As the Fermi level rises through the gap, the defect's charge goes from +2 to 0, then −2. (+2/0) lies 0.34 eV above the valence-band top and 0.46 eV below the conduction-band bottom. It takes more than one electron at once (negative U), and there the charge +1 lies 0.20 eV higher. (0/−2) lies 0.52 eV above the valence-band top and 0.28 eV below the conduction-band bottom. It takes more than one electron at once (negative U), and there the charge −1 lies 0.24 eV higher.", "Counting from the valence-band top, the study from r²SCAN's energies, in the same gap, has (+2/0) at 0.30 eV; (0/−2) at 0.42 eV.", "At a charge of −2, it has 4 P at 2.63 Å and 4 Ca at 3.03 Å, where Ge had 4 P at 2.34 Å and 4 Ca at 2.98 Å. At a charge of 0, it has 4 P at 2.66 to 3.01 Å and 1 Ca at 3.04 Å, where Ge had 4 P at 2.34 Å and 1 Ca at 2.98 Å (of which 1 P is now 3.81 Å away), and lies 1.8 Å off the site, and one Ca atom has moved 1.9 Å off its site, and two P have formed a bond of 2.25 Å. At a charge of +2, it has 4 P at 2.65 to 3.04 Å and 1 Ca at 3.02 Å, where Ge had 4 P at 2.34 Å and 1 Ca at 2.98 Å, and lies 1.1 Å off the site, and one P atom has moved 1.9 Å off its site, and two P have formed a bond of 2.22 Å.", "That near the conduction-band bottom, and at so high a charge, (0/−2) may not lie in the gap at all, given the error of the correction for the cell's size.", "The remaining notes are on the crystal's structure and ground state.", "The crystal lies 26 meV per atom above another structure of this formula, one built by analogy with a form of Ca₄SiP₄, in space group P-43n.", "In r²SCAN, a gap as narrow as this crystal's is often half the real one, or less."]}, "run_times": {"this_property": ["Our DFT code, r²SCAN single point (18 atoms, 24 k-points): 12 s on 4 vCPUs (AMD EPYC).", "Our DFT code, HSE06 single point with band energies (18 atoms, 54 k-points, bands at 2 k-points): 2.9 min on 16 vCPUs (AMD EPYC).", "Our DFT code, r²SCAN single point with band energies (18 atoms, 54 k-points, bands at 4 k-points): 13 s on 4 vCPUs (AMD EPYC).", "Our DFT code, r²SCAN DFPT permittivity and Born charges with their ground state (18 atoms, 36 k-points): 2.4 min on 16 vCPUs (AMD EPYC).", "Our DFT code, r²SCAN DFPT Γ-point phonons with their ground state (18 atoms, 36 k-points): 11 min on 16 vCPUs (AMD EPYC).", "pydefect, finite-size charge corrections, 21 runs: 2 to 3 s each on 4 vCPUs, summing to 45 s.", "Our DFT code, HSE06 single point of the perfect supercell for the step to the valence-band top (54 atoms, 1 k-point): 23 s on 16 vCPUs (Intel Xeon).", "Our DFT code, HSE06 single point with band edges for the step to the valence-band top (18 atoms, 36 k-points): 25 s on 16 vCPUs (Intel Xeon).", "Its runs, timed or not, include those on the perfect crystal, and the semilocal search for the defect's structures."]}}